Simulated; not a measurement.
{"formula": "NbMnB4", "space_group": "Pbam", "property": "orbital make-up of the electronic states", "method": {"name": "r²SCAN, with Löwdin's projections of the states", "program": "our DFT code", "known_error": "In our tests on 61 crystals, our DFT code and VASP agreed within 0.05 eV on a centre and 1 point on a share nine times in ten, but another choice of orbitals often changes a share by 10 to 60% of itself, and typically moves a centre by 0.1 eV, or by 0.3 for an early metal's d and 0.7 for a metal's p."}, "notes": ["Our DFT code projects the states on free atoms' orbitals, made orthogonal by Löwdin's method, and our own script averages over energy, so counts and shares are approximate.", "A shell's centre is the mean energy of the middle 80% of its filled states, over all its element's atoms, and its marks are the means around their 10% and 90% points. Its count includes its share of the bonds, so a formally empty shell has one too.", "Energies are from the Fermi level, and states are counted down to −12 eV, or −17 for Nb 4d and B 2p. A shell may have gaps between its marks, so its centre is a mean and needn't be a level. Weight in a distant band can pull a mark far out, and the centre too.", "Densities of states are of both spins, and are converged to about 5%, except beside narrow peaks and in dips. Those at the Fermi level are averaged over about 0.1 eV, so beside a steep edge they take in its tail.", "The rest of the states lies in shells that aren't named, such as most elements' outer s, or in no orbital, as between the atoms. Most metals' empty p shells aren't projected on, so their neighbours' counts and shares take in part of that weight.", "The remaining notes are on the crystal's structure and ground state.", "r²SCAN can give a metal moments that are too large, or that the real one lacks, and can choose the wrong order."], "caution": "The crystal's structure or ground state is in some doubt; see the notes after the results.", "structure": {"cell": {"a": 5.728, "b": 11.202, "c": 3.175}, "sites": [["Nb", "4g", 0.1356, 0.1534, 0], ["Mn", "4g", 0.1346, 0.4107, 0], ["B", "4h", 0.0224, 0.694, 0.5], ["B", "4h", 0.118, 0.5483, 0.5], ["B", "4h", 0.1298, 0.9669, 0.5], ["B", "4h", 0.205, 0.8115, 0.5]], "relaxed_in": "r²SCAN", "starting_structure": "a calculated one from the Alexandria database"}, "values": {"filled_shells": {"Nb 4d": {"electrons_per_atom": 4.0, "centre_eV": -4.24, "lower_mark_eV": -9.5, "upper_mark_eV": -0.7}, "Mn 3d": {"electrons_per_atom": 5.8, "centre_eV": -2.93, "lower_mark_eV": -6.4, "upper_mark_eV": -0.6}, "B 2p": {"electrons_per_atom": 2.6, "centre_eV": -6.02, "lower_mark_eV": -10.9, "upper_mark_eV": -2.6}}, "states_at_the_fermi_level_per_eV_per_atom": 0.31, "mean_states_per_eV_per_atom_in_ranges_from_the_fermi_level": {"−1.5 to 0 eV": 0.33, "−0.3 to 0 eV": 0.33, "0 to 0.3 eV": 0.32, "0 to 1.5 eV": 0.46}, "shares_at_the_fermi_level_percent": {"Mn 3d": 41, "Nb 4d": 36, "B 2p": 18, "the rest": 4}, "states_at_the_fermi_level_per_eV_per_atom_of_its_element": {"Nb 4d": 0.66, "Mn 3d": 0.76, "B 2p": 0.083}}, "ground_state": {"method": "r²SCAN", "program": "our DFT code", "energy_above_hull_meV_per_atom": 126, "magnetic_order": "antiferromagnetic"}, "notes_on_the_results": {"notes": ["Within 1.5 eV of the Fermi level the density of states, per eV and atom and averaged over about 0.1 eV, is highest (0.65) at +1.35 eV. Within 1.5 eV of the Fermi level it is lowest (0.27) at −1.40 eV.", "The remaining notes are on the crystal's structure and ground state.", "Against the structure on which the magnetic orders were first compared, the lowest one's relaxation strains the crystal by up to 1.4%."]}, "run_times": {"this_property": ["Our DFT code, r²SCAN single point with density of states (48 atoms, 144 k-points, 792-point k-mesh for the density of states, spin-polarised): 5.5 min on 16 vCPUs (Intel Xeon)."]}}